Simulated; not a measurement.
{"formula": "Ce2WC2", "space_group": "P4_2/mnm", "property": "orbital make-up of the electronic states", "method": {"name": "r²SCAN, with Löwdin's projections of the states", "program": "our DFT code", "known_error": "In our tests on 61 crystals, our DFT code and VASP agreed within 0.05 eV on a centre and 1 point on a share nine times in ten, but another choice of orbitals often changes a share by 10 to 60% of itself, and typically moves a centre by 0.1 eV, or by 0.3 for an early metal's d and 0.7 for a metal's p."}, "notes": ["Our DFT code projects the states on free atoms' orbitals, made orthogonal by Löwdin's method, and our own script averages over energy, so counts and shares are approximate.", "A shell's centre is the mean energy of the middle 80% of its filled states, over all its element's atoms, and its marks are the means around their 10% and 90% points. Its count includes its share of the bonds, so a formally empty shell has one too.", "Energies are from the Fermi level, and states are counted down to −12 eV, or −17 for Ce 5d, W 5d and C 2p. A shell may have gaps between its marks, so its centre is a mean and needn't be a level. Weight in a distant band can pull a mark far out, and the centre too.", "Densities of states are of both spins, and are converged to about 5%, except beside narrow peaks and in dips. Those at the Fermi level are averaged over about 0.1 eV, so beside a steep edge they take in its tail.", "The rest of the states lies in shells that aren't named, such as most elements' outer s, or in no orbital, as between the atoms. Most metals' empty p shells aren't projected on, so their neighbours' counts and shares take in part of that weight.", "The d shell of Ce is wide enough to take in part of the neighbours' states, so its weight in the filled states and at the Fermi level can be too high.", "These states are calculated without spin–orbit coupling, which would split Ce 4f and W 5d.", "The remaining notes are on the crystal's structure and ground state.", "r²SCAN leaves the 4f electron of trivalent Ce at the Fermi level, which can make an insulator a metal. A partly filled 4f shell has several states in r²SCAN, and a calculation can end in one that is up to 0.1 eV per atom above the lowest."], "caution": "The crystal's structure or ground state is in some doubt; see the notes after the results.", "values": {"filled_shells": {"Ce 5d": {"electrons_per_atom": 2.3, "centre_eV": -2.6, "lower_mark_eV": null, "upper_mark_eV": -0.6}, "Ce 4f": {"electrons_per_atom": 1.1, "centre_eV": -0.69, "lower_mark_eV": -2.9, "upper_mark_eV": -0.1}, "W 5d": {"electrons_per_atom": 4.6, "centre_eV": null, "lower_mark_eV": null, "upper_mark_eV": -0.7}, "C 2p": {"electrons_per_atom": 3.1, "centre_eV": -3.45, "lower_mark_eV": -5.0, "upper_mark_eV": -1.8}}, "states_at_the_fermi_level_per_eV_per_atom": 1.0, "mean_states_per_eV_per_atom_in_ranges_from_the_fermi_level": {"−1.5 to 0 eV": 0.67, "−0.3 to 0 eV": 0.9, "0 to 0.3 eV": 1.77, "0 to 1.5 eV": 3.52}, "shares_at_the_fermi_level_percent": {"Ce 4f": 67, "Ce 5d": 16, "W 5d": 9, "C 2p": 3, "the rest": 5}, "states_at_the_fermi_level_per_eV_per_atom_of_its_element": {"Ce 5d": 0.39, "Ce 4f": 1.68, "W 5d": 0.45, "C 2p": 0.075}}, "structure": {"cell": {"a": 5.656, "c": 10.497}, "sites": [["Ce", "8j", 0.1866, 0.1866, 0.3432], ["W", "4f", 0.1792, 0.1792, 0], ["C", "4c", 0, 0.5, 0], ["C", "4e", 0, 0, 0.1431]], "relaxed_in": "r²SCAN", "starting_structure": "a calculated one from the Materials Project"}, "ground_state": {"method": "r²SCAN", "program": "our DFT code", "energy_above_hull_meV_per_atom": 0, "magnetic_order": "antiferromagnetic", "kind_of_order_is_decided_in_this_method": false}, "notes_on_the_results": {"notes": ["Part of W 5d lies far down, among the s bands, which pull its lower mark down to −8.0 eV, and can pull its centre too, which comes out at −3.33 eV, so neither is given as a value.", "Part of Ce 5d lies far down, among the s bands, which pull its lower mark down to −7.9 eV, so that isn't given as a value.", "Within 1.5 eV of the Fermi level the density of states, per eV and atom and averaged over about 0.1 eV, is highest (5.51) at +0.95 eV. It stays above half of that from +0.48 to +1.38 eV. Within 1.5 eV of the Fermi level it is lowest (0.28) at the lower end of that range.", "The remaining notes are on the crystal's structure and ground state.", "The magnetic order is undecided, since the lowest states are too close to rank with confidence. DFT often gives a metal weak moments that the real one lacks, so this one's may not be real."]}, "run_times": {"this_property": ["Our DFT code, r²SCAN single point with density of states (20 atoms, 196 k-points, 1,008-point k-mesh for the density of states, spin-polarised): 4.2 min on 16 vCPUs (AMD EPYC)."]}}